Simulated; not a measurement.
{"formula": "InSe", "space_group": "P-6m2", "property": "point defect", "of": {"defect": "In vacancy", "site": ["In", "2h", "1/3", "2/3", 0.4173]}, "method": {"name": "r²SCAN+rVV10 supercell at one k-point, searched from several starting structures in PBEsol, corrected for its size, and set against HSE06's band edges", "program": "VASP 6.6.1, with our DFT code for the band edges and the permittivity, and pydefect 0.10.1 for the correction", "known_error": "This sort of defect wasn't checked systematically, but donors' levels deeper than 0.1 eV were 0.4 eV from measured ones on average, and anion vacancies' 0.6 eV; formation energies were 0.5 eV off for Schottky and Frenkel pairs, nearly all in halides, and a like calculation of neutral oxygen vacancies was 0.8 eV off."}, "notes": ["Two or more of the vacancy's holes can bond the anions around it in many ways, and the search began from few of those. In our tests on cations' vacancies a wider one lowered some states by over 1 eV, and changed the stable charges of 25 of 38, mostly by adding a positive one low in the gap. So at the charges that hold that many holes the energy may be too high, and a stable charge or a level may be missing or wrong.", "Only the nearest neighbours are listed, so longer bonds may be left out."], "caution": "Some of these results are doubtful; see the notes after them.", "structure": {"cell": {"a": 4.019, "c": 16.836}, "sites": [["In", "2g", 0, 0, 0.0827], ["In", "2h", "1/3", "2/3", 0.4173], ["Se", "2g", 0, 0, 0.342], ["Se", "2i", "2/3", "1/3", 0.158]], "relaxed_in": "r²SCAN+rVV10", "starting_structure": "a calculated one from the Materials Project"}, "values": {"host_band_gap_eV": 1.15, "stable_charges": [0, -1], "further_charges_may_be_stable": true, "transition_levels": [{"charges": "0/-1", "above_valence_band_eV": 0.04, "below_conduction_band_eV": 1.11, "kind": "shallow acceptor"}], "formation_energy_with_fermi_level_at_valence_band_top_eV": {"+1": 2.84, "0": 2.25, "-1": 2.29, "-2": 4.03}, "formation_energy_with_fermi_level_in_mid_gap_eV": 1.72, "growth_for_these_energies": {"favours_the_defect": "most", "chemical_potentials_from_elements_at_0_K_eV": {"In": -0.58}, "in_equilibrium_with": ["solid In₂Se₃ from the Materials Project"]}, "opposite_growth": {"chemical_potentials_from_elements_at_0_K_eV": {"In": 0.0}, "in_equilibrium_with": ["elemental In"], "adds_to_formation_energy_eV": 0.58}}, "ground_state": {"method": "r²SCAN+rVV10", "program": "our DFT code", "energy_above_hull_meV_per_atom": 0, "magnetic_order": "none"}, "notes_on_the_results": {"notes": ["Charges from +3 to −3 were calculated, in a supercell of 56 atoms whose images lie 10.6 Å apart. There, at one mean-value k-point, away from Γ, VASP relaxed 23 defect structures with PBEsol, and then, with r²SCAN+rVV10, the best at each charge that the defect held. A relaxation stops, often at its first step in the second functional, once it is predicted to gain under 4 meV more in the first or 8 meV in the second, and that gain is counted. One that runs out of steps may have up to 50 meV left. The size correction (after Kumagai and Oba) uses a static permittivity taken as 7.6 to 10.7 by axis. In our DFT code's perturbation theory with r²SCAN a polar vibration is too near zero in frequency to fix the permittivity, and that vibration is taken as real and very soft. Of two sites it is on the one that is lowest at a charge of +1, by 0.38 eV in PBEsol. Its other charges were started only there, and on another site its levels may differ.", "Aligned by the mean electrostatic potential, HSE06's valence-band top lies 0.18 eV below r²SCAN+rVV10's, and its conduction-band bottom 0.18 eV above r²SCAN+rVV10's, whose gap is 0.79 eV with the supercell's settings. Unless it is said below, a deep level stays put while those edges move, so its depth changes by that edge's shift.", "The level (0/−1) is shallow: no deeper state of its hole was found by a search that began in PBEsol, and a hydrogen-like model with a calculated band mass of 0.27 free-electron masses binds it by roughly 0.039 eV. No positive state was found to be stable in the gap (though the crossing (+1/−1) lies only 0.27 eV inside the valence band).", "At a charge of −1, one In atom nearby moves 1.4 Å, to lie between two empty sites, and then has 6 Se at 2.86 to 2.93 Å.", "At a charge of +1 it or the atoms near it can rearrange, but the best such structure that was found misses being stable by 0.58 eV where it comes nearest: one Se atom nearby moves 2.2 Å, into the empty site, and then has 1 Se at 2.40 Å and 1 In at 2.69 Å.", "With the Fermi level at the valence-band top, the formation energy is 4.43 eV at a charge of +3, 3.61 eV at +2 and 5.71 eV at −3. By these runs those charges are never stable, and in a larger cell the defect may not keep them.", "The remaining notes are on the crystal's structure and ground state.", "At its size, the gap in r²SCAN+rVV10 is typically 20 to 40% too narrow, by our tests, and can be under half the real one."]}, "run_times": {"this_property": ["Our DFT code, r²SCAN single point, 2 runs (8 atoms): 5 s (72 k-points) and 11 s (243 k-points) on 4 vCPUs (AMD EPYC).", "Our DFT code, r²SCAN single point with band energies, 3 runs (8 atoms): from 10 s (128 k-points, bands at 3 k-points) to 23 s (128 k-points, bands at 78 k-points) on 4 vCPUs (AMD EPYC), summing to 44 s.", "Our DFT code, HSE06 single point (8 atoms, 98 k-points): 39 s on 16 vCPUs (AMD EPYC).", "Our DFT code, r²SCAN DFPT Γ-point phonons, permittivity and Born charges with their ground state (8 atoms, 128 k-points, 128-point k-mesh for the density and further k-points of its own for the field's response): 47 s on 16 vCPUs (AMD EPYC).", "pydefect, finite-size charge corrections, 26 runs: 2 to 3 s each on 4 vCPUs, summing to 54 s.", "Its runs, timed or not, include those on the perfect crystal, and any on an element, but not those behind its hull of competing phases."]}}